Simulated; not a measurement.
{"formula": "Y6Zn5Al", "space_group": "Cmmm", "property": "relaxed structure and formation energy", "method": {"name": "r²SCAN", "program": "dft", "known_error": "On alloys and other crystals with few anions or none in our tests, it missed measured formation enthalpies by 0.05 eV per atom and volumes by 1.5% on average. Its competing phases and elements may have used any of our builds. Put on one zero, their energies agreed within 0.13 meV per atom in nine of ten, but about one magnetic run in fifty ended in another state."}, "notes": ["A learned potential took the relaxation's first steps, and DFT finished it. No distortion of lower symmetry was looked for, except any that an order of spins or orbitals brings, so the crystal may be unstable against one.", "The hull is built from a list of measured and predicted phases of these elements, in the same method. Most of those were relaxed by a learned potential and then loosely by DFT, which in a few left the potential's cell as it was.", "In our tests the cohesive energies of 22 transition metals missed by 0.4 eV per atom on average, and a compound carries its elements' errors in proportion.", "The states at the Fermi level are averaged over about 0.1 eV.", "A label such as Y1 counts that element's sites, in the structure's order.", "The formation energy is relative to hcp Y (ferromagnetic in r²SCAN, unlike the real metal; the moments lower that metal by about 40 meV per Y atom), hcp Zn and fcc Al.", "Our list of phases has no other structure of this formula, so none was compared."], "structure": {"cell": {"a": 5.047, "b": 15.161, "c": 7.161}, "sites": [["Y", "4k", 0, 0, 0.2461], ["Y", "8n", 0, 0.3318, 0.2486], ["Zn", "2b", 0.5, 0, 0], ["Zn", "4i", 0, 0.1652, 0], ["Zn", "4j", 0, 0.1642, 0.5], ["Al", "2c", 0.5, 0, 0.5]], "relaxed_in": "r²SCAN", "before_relaxation": {"source": "a calculated one from the Alexandria database", "space_group": "Cmmm", "cell": {"a": 5.06, "b": 15.217, "c": 7.203}, "sites": [["Y", "4k", 0, 0, 0.2473], ["Y", "8n", 0, 0.3324, 0.2493], ["Zn", "2b", 0.5, 0, 0], ["Zn", "4i", 0, 0.166, 0], ["Zn", "4j", 0, 0.165, 0.5], ["Al", "2c", 0.5, 0, 0.5]]}}, "values": {"formation_energy_eV_per_atom": -0.397, "energy_above_hull_meV_per_atom": 4, "cohesive_energy_eV_per_atom": 3.37, "band_gap_eV": 0.0, "states_at_fermi_level_per_eV_per_atom": 0.86, "unenhanced_sommerfeld_coefficient_mJ_per_K2_per_mol_of_atoms": 2.03, "density_g_per_cm3": 5.38, "volume_Å3_per_atom": 22.83, "magnetic_order": "none", "dimensions_of_bonding": 3, "is_polar": false, "nearest_neighbours_Å": {"Y–Zn": 3.06, "Y–Al": 3.11}, "neighbours": {"Y1": "6 Zn (2 at 3.06 and 4 at 3.08 Å), 2 Al at 3.11 Å and 6 Y (1 at 3.53, 4 at 3.59 and 1 at 3.64 Å)", "Y2": "7 Zn (3 at 3.09, 2 at 3.10 and 2 at 3.11 Å), 1 Al at 3.12 Å and 6 Y at 3.54 to 3.60 Å", "Zn1": "8 Y (4 at 3.08 and 4 at 3.11 Å)", "Zn2": "8 Y (2 at 3.06 and 6 at 3.09 Å) [cube]", "Zn3": "8 Y (2 at 3.08, 4 at 3.10 and 2 at 3.11 Å)", "Al": "8 Y (4 at 3.11 and 4 at 3.12 Å)"}, "shortest_distances_of_other_pairs_Å": {"Zn–Al": 3.54, "Zn–Zn": 3.55}, "lowest_mixture_of_other_formulas": [{"formula": "YZn", "space_group": "Pm-3m", "share_of_atoms": 0.833, "formation_energy_eV_per_atom": -0.386}, {"formula": "YAl", "space_group": "Pbcm", "share_of_atoms": 0.167, "formation_energy_eV_per_atom": -0.479, "structure_is_by_analogy": true}], "energy_above_that_mixture_meV_per_atom": 4}, "notes_on_the_results": {"notes": ["The relaxed crystal is itself among the listed phases, one from Alexandria.", "No lower state came from starting with parallel or opposed spins. The first, coarse run had moments, which died in the relaxation."]}, "run_times": {"relaxation_and_ground_state": ["The learned potential PET-MAD, first guess at the structure, which DFT may not use (12 atoms): 12 s on 4 vCPUs (Intel Xeon).", "r²SCAN single point, 8 runs (12 atoms): from 10 s (144 k-points, light settings) to 38 s (144 k-points, spin-polarised, light settings) on 4 vCPUs (AMD EPYC), summing to 3.6 min.", "r²SCAN single point, 4 runs (12 atoms): from 10 s (320 k-points) to 18 s (144 k-points, spin-polarised, light settings) on 16 vCPUs (AMD EPYC), summing to 56 s.", "r²SCAN relaxation, 2 runs (12 atoms, 144 k-points, spin-polarised, 5 steps): 27 to 28 s each on 16 vCPUs (AMD EPYC).", "r²SCAN single point with band energies (12 atoms, 160 k-points, bands at 152 k-points): 17 s on 16 vCPUs (AMD EPYC).", "Together these used 49 vCPU-minutes."]}}